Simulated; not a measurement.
{"formula": "Li2ZnSnSe4", "space_group": "Pc", "property": "point defect", "of": {"defect": "Sn vacancy"}, "method": {"name": "r²SCAN supercell at one k-point, searched from several starting structures in PBEsol, corrected for its size, and set against HSE06's band edges", "program": "VASP 6.6.1, with our DFT code for the band edges and the permittivity, and pydefect 0.10.1 for the correction", "known_error": "This sort of defect wasn't checked systematically, but donors' levels deeper than 0.1 eV were 0.4 eV from measured ones on average, and anion vacancies' 0.6 eV, and localised holes were up to 0.8 eV too deep; formation energies were 0.5 eV off for Schottky and Frenkel pairs, nearly all in halides, and a like calculation of neutral oxygen vacancies was 0.8 eV off."}, "notes": ["Charges from +2 to −4 were calculated, in a supercell of 48 atoms whose images lie 9.8 Å apart. There, at one mean-value k-point, away from Γ, VASP relaxed 60 defect structures with PBEsol, and then, with r²SCAN, the best at each charge that the defect held. A relaxation stops, often at its first step in the second functional, once it is predicted to gain under 4 meV more in the first or 8 meV in the second, and that gain is counted. One that runs out of steps may have up to 50 meV left. The size correction (after Kumagai and Oba) uses a static permittivity of 7.5 to 8.3 by axis.", "The remaining notes are on the crystal's structure and ground state.", "The gap in r²SCAN is typically 20 to 30% too narrow, by our tests."], "caution": "Some of these results are doubtful; see the notes after them.", "values": {"host_band_gap_eV": 2.57, "stable_charges": [2, 1, 0, -2, -3], "transition_levels": [{"charges": "+2/+1", "above_valence_band_eV": 0.68, "below_conduction_band_eV": 1.89}, {"charges": "+1/0", "above_valence_band_eV": 1.27, "below_conduction_band_eV": 1.31}, {"charges": "0/-2", "above_valence_band_eV": 1.99, "below_conduction_band_eV": 0.58}, {"charges": "-2/-3", "above_valence_band_eV": null, "below_conduction_band_eV": null}], "formation_energy_with_fermi_level_at_valence_band_top_eV": {"+2": 0.19, "+1": 0.88, "0": 2.15, "-1": 4.37, "-2": 6.12, "-3": 8.19, "-4": 11.03}, "formation_energy_with_fermi_level_in_mid_gap_eV": 2.15, "growth_for_these_energies": {"favours_the_defect": "most", "chemical_potentials_from_elements_at_0_K_eV": {"Sn": -1.61}, "in_equilibrium_with": ["elemental Se", "solid ZnSe from the Materials Project", "solid Li₂Se from the Materials Project"]}, "opposite_growth": {"chemical_potentials_from_elements_at_0_K_eV": {"Sn": -0.2}, "in_equilibrium_with": ["solid ZnSe from the Materials Project", "solid Li₂Se from the Materials Project", "solid SnSe from the Materials Project"], "adds_to_formation_energy_eV": 1.41}, "unpaired_electrons": {"+2": 0, "+1": 1, "0": 0, "-2": 0, "-3": 1}, "capture_of_a_carrier": {"charge_before": 1, "captures": "electron", "zero_phonon_line_eV": 1.31, "relaxation_energy_eV": 0.65, "mean_phonon_energy_meV": 20, "huang_rhys_factor": 32.6, "classical_barrier_to_nonradiative_capture_eV": 0.17, "emission_peak_if_radiative_eV": 0.66, "emission_width_at_300_K_eV": 0.44}}, "structure": {"cell": {"a": 6.732, "b": 7.068, "c": 10.738, "beta": 128.78}, "sites": [["Li", "2a", 0, 0.1598, 0], ["Li", "2a", 0.2534, 0.335, 0.755], ["Zn", "2a", 0.7475, 0.3249, 0.2509], ["Sn", "2a", 0.4995, 0.1729, 0.5028], ["Se", "2a", 0.1166, 0.1822, 0.4982], ["Se", "2a", 0.382, 0.3277, 0.2515], ["Se", "2a", 0.6275, 0.1673, 0.0086], ["Se", "2a", 0.8689, 0.3455, 0.7507]], "relaxed_in": "r²SCAN", "starting_structure": "a measured one from the Crystallography Open Database"}, "ground_state": {"method": "r²SCAN", "program": "our DFT code", "energy_above_hull_meV_per_atom": 0, "magnetic_order": "none"}, "notes_on_the_results": {"notes": ["Aligned by the mean electrostatic potential, HSE06's valence-band top lies 0.31 eV below r²SCAN's, and its conduction-band bottom 0.19 eV above r²SCAN's, whose gap is 2.07 eV with the supercell's settings. These values leave out spin–orbit coupling, which narrows the ground state's gap by 0.10 eV. Unless it is said below, a deep level stays put while those edges move, so its depth changes by that edge's shift.", "The level (0/−2) takes more than one electron at once (negative U), and there the charge −1 lies 0.23 eV higher. The level (−2/−3) isn't settled, since if the localised hole comes out too deep, it comes out too near the valence band. The crossing (−2/−4) doesn't depend on that, and lies 2.45 eV above the valence-band top.", "At a charge of −4, its 4 nearest Se (at first 2.54 Å away) move by up to 0.7 Å outwards and 0.2 Å inwards. At a charge of −2, one Li atom nearby moves 1.8 Å towards the site, and then has 4 Se at 2.43 to 2.76 Å, while one other Li atom moves 1.7 Å towards the site, and two Se have formed a bond of 2.43 Å. At a charge of 0, one Se atom nearby moves 3.2 Å, into the empty site, and then has 3 Se at 2.54 to 2.63 Å. At a charge of +1, with one unpaired electron and 87% of the atoms' spin on four Se, one Se atom nearby moves 2.7 Å, into the empty site, and then has 3 Se at 2.48 to 2.52 Å. At a charge of +2, one Se atom nearby moves 2.5 Å, into the empty site, and then has 3 Se at 2.38 Å. At a charge of −3 the defect has the localised hole. 68% of its orbital is on one Se, with 9% on another Se nearby. The first Se's bond to Zn, of 2.29 Å, lengthens by 0.09 Å, and its 2 bonds to Li, of 2.43 Å, lengthen by 0.08 Å. The Se moves 0.28 Å relative to those neighbours.", "At a charge of +1 the defect can capture an electron from the conduction-band bottom, which frees 1.31 eV. The atoms then move, by 5.3 amu^½ Å in mass-weighted distance, and give 0.65 eV to phonons, so the emission peaks at 0.66 eV. Of that relaxation, 0.11 eV is the correction for the cell's size, mostly for the ions' polarisation beyond it. The motion and its forces are only those within the cell. By the forces that set off that motion, the phonons' mean energy is 20 meV, and so the Huang–Rhys factor is 33. That makes the band 0.27 eV wide at half its height in the cold, and 0.44 eV at 300 K. The two states' parabolas cross 0.17 eV up, which is the classical barrier to capture without light. Any error in HSE06's gap passes into these energies. Stiff modes rule the phonons' mean energy, so the Huang–Rhys factor is a lower bound. In our tests in GaN, this method's emission peaks were 0.15 to 0.9 eV too low.", "At a charge of 0 and −2 at least one starting structure didn't settle, or rearranged the whole cell, and is left out. At a charge of −2 or above, the vacancy's holes can bond the anions around it in many ways. So further starting structures brought those anions together, or moved one towards the empty site. The most promising new structures, if any, were also relaxed in r²SCAN, and count where it finds them clearly lower. A still lower one isn't ruled out.", "These numbers aren't settled, and are only for information. Counted from the valence-band top, the runs put the level (−2/−3) at 2.06 eV.", "The size correction reaches 4.2 eV, so the energy at a charge of −4 is less sure. At a charge of 0, +1 and +2 it has in effect become Se on Sn's site beside a vacancy of Se. No barrier to that change was calculated, so a plain vacancy may persist, with other levels. Only the nearest neighbours are listed, so longer bonds may be left out. HSE06 often makes so wide a gap too narrow, by a few tenths of an eV or, in the widest, by over 2 eV, so levels may lie further from one edge or both than is given, and one just inside the true gap may be missed. The edges' error also passes into the formation energies of charged states, and of those with a shallow or localised carrier."]}, "run_times": {"this_property": ["Our DFT code, r²SCAN single point (16 atoms, 36 k-points): 26 s on 4 vCPUs (Intel Xeon).", "Our DFT code, HSE06 single point with band energies (16 atoms, 36 k-points, bands at 3 k-points): 4.6 min on 16 vCPUs (Intel Xeon).", "Our DFT code, r²SCAN single point with band energies (16 atoms, 54 k-points, bands at 4 k-points): 28 s on 4 vCPUs (Intel Xeon).", "Our DFT code, r²SCAN DFPT Γ-point phonons, permittivity and Born charges with their ground state (16 atoms, 36 k-points, further k-points of its own for the field's response): 2.0 min on 16 vCPUs (AMD EPYC).", "pydefect, finite-size charge corrections, 65 runs: 2 to 4 s each on 4 vCPUs, summing to 2.7 min.", "Its runs, timed or not, include those on the perfect crystal, and any on an element, but not those behind its hull of competing phases."]}}